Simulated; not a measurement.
{"series": "CH3N(CH3)CHC(CH3)O*, on the clean faces of conductors", "what_changes": "the face", "about": "These values are gathered from the members' own records, and the series may have further members that aren't given here. A pair of members is compared in the methods that have both. The methods disagree on it if two put it in opposite orders, each by more than any stated margin, and it's otherwise too close to tell if one is within that margin. Signs are counted likewise. A percentage is null where the mean size is within the margin. Agreement between methods doesn't show that they're right.", "quantities": [{"quantity": "the energy of 5 CH4(g) + H2O(g) + NH3(g) → CH3N(CH3)CHC(CH3)O* + 7.5 H2(g), in eV", "methods_and_checks": ["Plane-wave PAW DFT. rev-vdW-DF2 made the structures and vibrations, from starts that learned potentials proposed, and r²SCAN+rVV10, optB88-vdW and RPBE are single points on those structures. optB88-vdW is close kin to rev-vdW-DF2, so their agreement shows little, and RPBE has no dispersion, so it binds large fragments too weakly. A star marks what is adsorbed. Each fragment is alone in its cell on a clean face, where a film that grows is crowded and rough. Energies are electronic, with no zero-point energy unless they say so. Against 9 binding energies of H, O and small molecules on Ru, Rh and Ir, derived from measurements, the mean absolute error was 0.33 eV (29% of the mean size) in rev-vdW-DF2, 0.49 (43%) in r²SCAN+rVV10, 0.33 (29%) in optB88-vdW and 0.29 (25%) in RPBE. In rev-vdW-DF2, all of them were too strong. RPBE's error is mostly that of NH₃ and two alkanes, which it binds too weakly or not at all. In rev-vdW-DF2, 7 differences between them of over 0.2 eV (0.61 on average) were 25% off, and 100% had the right sign. So rev-vdW-DF2 missed our pass mark (0.2 eV and 25%, with differences under 50% off and 85% right in sign). Trends between faces are barely tested. No measured case had a halogen, a precursor or a large ligand, or was on Mo or a compound."], "members": [{"member": "δ-Ni₂Si(100)", "rev-vdW-DF2": 3.65, "r²SCAN+rVV10": 4.07, "optB88-vdW": 3.54, "RPBE": 6.21}, {"member": "η₂-CuAl(001)", "rev-vdW-DF2": 3.07, "r²SCAN+rVV10": 3.6, "optB88-vdW": 2.84, "RPBE": 5.38}], "agreement": {"margin": 0.05, "all methods but RPBE": {"on_each_member's_sign": {"agree": 2, "disagree": 0}, "on_each_pair's_order": {"agree": 1, "disagree": 0}}, "all methods": {"on_each_member's_sign": {"agree": 2, "disagree": 0}, "on_each_pair's_order": {"agree": 1, "disagree": 0}}, "r²SCAN+rVV10 against rev-vdW-DF2": {"on_each_member's_sign": {"agree": 2, "disagree": 0}, "on_each_pair's_order": {"agree": 1, "disagree": 0}, "mean_difference": 0.475, "mean_absolute_difference_as_percent_of_the_mean_size": 14.1, "mean_absolute_difference_in_changes_between_members_as_percent_of_their_mean_size": 19.0}, "optB88-vdW against rev-vdW-DF2": {"on_each_member's_sign": {"agree": 2, "disagree": 0}, "on_each_pair's_order": {"agree": 1, "disagree": 0}, "mean_difference": -0.17, "mean_absolute_difference_as_percent_of_the_mean_size": 5.1, "mean_absolute_difference_in_changes_between_members_as_percent_of_their_mean_size": 20.7}, "RPBE against rev-vdW-DF2": {"on_each_member's_sign": {"agree": 2, "disagree": 0}, "on_each_pair's_order": {"agree": 1, "disagree": 0}, "mean_difference": 2.44, "mean_absolute_difference_as_percent_of_the_mean_size": 72.5, "mean_absolute_difference_in_changes_between_members_as_percent_of_their_mean_size": 43.1}}}]}